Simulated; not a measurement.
{"formula": "Ta4AlC3", "space_group": "P6_3/mmc", "property": "the thermal expansion, the Grüneisen parameter, and the volume and bulk modulus when warm", "method": {"name": "quasi-harmonic phonons, starting from the crystal as relaxed in r²SCAN", "program": "The DFT code; the learned potential PET-OMAD; the learned potential PET-MAD; the learned potential PET-OMat", "settings": {"functional": "PBEsol", "axes": false}, "run_in": "PBEsol", "by_quantity": ["bulk modulus: PBEsol, Reuss's bound at 300 K, on the crystal relaxed again in that", "Grüneisen parameter: PBEsol, quasi-harmonic to first order, at 300 K, on the crystal relaxed again in that", "heat capacity: PBEsol, quasi-harmonic to first order, at constant pressure, with the electrons' part, if any, at 300 K, on the crystal relaxed again in that", "linear thermal expansion: PBEsol, quasi-harmonic to first order, at 300 K, on the crystal relaxed again in that; a mean over directions", "mean linear thermal expansion: PBEsol, quasi-harmonic to first order, on the crystal relaxed again in that; a mean over directions"], "in_general": "Phonons at a few wavevectors are calculated with the crystal pulled and pushed, after relaxing it in the chosen functional. Grüneisen's relation gives the expansion, at the volume of 0 K. Further anharmonicity and magnetic disorder are left out. For 50 simple crystals at 300 K, PBEsol and r²SCAN were typically 5–10% off measurement, and one time in ten a quarter off (Adachi, 2009; Corruccini and Gniewek, 1961; others). The DFT code gives the forces and stresses. Our own scripts take the compliance and the phonons by finite differences, and sum over the modes. Learned potentials, on structures that they relaxed, usually guide the choice of wavevectors and swelling.", "caveats": ["Learned potentials only chose its wavevectors and screened its stability.", "This first-order formula was chosen here over the full quasi-harmonic one because it matched measured expansions better, and this crystal may have been among those compared.", "Two forms have this group. This is α, of the Ti₄AlN₃ type, and β is calculated apart."]}, "structure": {"cell": {"a": 3.125, "c": 24.168}, "sites": [["Ta", "4e", 0, 0, 0.1574], ["Ta", "4f", "1/3", "2/3", 0.0553], ["Al", "2c", "1/3", "2/3", 0.25], ["C", "2a", 0, 0, 0], ["C", "4f", "1/3", "2/3", 0.6079]], "relaxed_in": "r²SCAN", "starting_structure": "a measured one from the Crystallography Open Database"}, "values": {"mean_linear_thermal_expansion_at_300_K_by_PBEsol_in_10⁻⁶/K": 5.4, "mean_linear_thermal_expansion_from_300_to_1000_K_by_PBEsol_in_10⁻⁶/K": 6.3, "mean_Grüneisen_parameter_at_300_K_by_PBEsol": 1.56, "thermal_pressure_coefficient_at_300_K_by_PBEsol_in_MPa/K": 3.95, "Reuss_bulk_modulus_at_300_K_by_PBEsol_in_GPa": "240.0 (and 247.1 at 0 K without vibrations)", "heat_capacity_at_constant_pressure_at_300_K_by_PBEsol_in_J/(K·mol_of_atoms)": 19.5, "volume_at_300_K_with_vibrations_by_PBEsol_in_Å³_per_atom": "12.7 (and 12.61 without them)", "mean_linear_thermal_expansion_at_300_K_in_the_full_quasi-harmonic_approximation_by_PBEsol_in_10⁻⁶/K": 5.6, "share_of_the_positive_part_of_the_expansion_at_300_K_that_modes_with_a_negative_Grüneisen_parameter_cancel_by_PBEsol_in_%": 0}, "notes_on_the_results": {"notes": ["Thermal expansion, quasi-harmonic to first order, in the DFT code with PBEsol, after relaxing the crystal again in that method, to 12.61 Å³ per atom. The phonons are frozen waves at 2 special wavevectors, in supercells of up to 64 atoms, with the crystal pulled and pushed by up to 0.8%. As a check, a set that samples the zone more coarsely (one special wavevector, in a supercell of 32 atoms) gives a mean coefficient of 5.2 × 10⁻⁶/K and a mean Grüneisen parameter of 1.51. Both sets were chosen by the learned potentials PET-OMAD and PET-MAD, which give 5.6 and 7.6 × 10⁻⁶/K for the mean coefficient, on structures that the potentials relaxed and DFT didn't.", "At 300 K the mean linear coefficient is 5.4 × 10⁻⁶/K. The mean coefficient is 2.9 at 100 K, 4.6 at 200 K, 5.9 at 400 K, 6.2 at 500 K, 6.5 at 700 K, 6.6 at 1000 K and 6.7 at 1300 K, and averages 6.3 from 300 to 1000 K. The modes and the stiffness are kept as at 0 K, so a real crystal's coefficient usually rises further when hot.", "At 300 K the coefficient is the mean Grüneisen parameter, 1.56, times the heat capacity, 2.54 J/(K cm³), over three times the bulk modulus, 242.9 GPa by Reuss's bound, all at the volume that zero-point motion gives at 0 K. The first two multiply to the thermal pressure coefficient, by which the pressure rises at fixed volume: 3.95 MPa/K. The full quasi-harmonic approximation, which lets the crystal soften as it swells and here, as a simplification, takes each frequency as a straight line in the strain, gives 5.6 × 10⁻⁶/K, which is no surer.", "The lowest third of the modes, at 124 cm⁻¹ on average and with 95% of their kinetic energy on Ta, have a Grüneisen parameter of 1.44, and add 2.1 × 10⁻⁶/K to the mean coefficient. For the middle third (259 cm⁻¹, 54% on Ta) those are 1.95 and 2.5, and for the highest (654 cm⁻¹, 99% on C) 1.15 and 0.8. In the coarser set of wavevectors the parameters differ from these by up to 0.12, and the frequencies by up to 15%. No mode at these wavevectors has a negative Grüneisen parameter.", "Zero-point motion changes the static crystal's volume by +0.45%, and warming to 300 K by a further +0.31%, which makes 12.70 Å³ per atom. That takes the bulk modulus from the static crystal's 247.1 GPa to 240.0. The heat capacity at 300 K is 19.4 J/(K·mol of atoms) at constant volume, and 19.5 at constant pressure. Of each, 0.2 is the electrons'.", "The calculated modes' frequencies follow, in cm⁻¹ at the volume of 0 K, with each one's Grüneisen parameter under an even pressure in brackets. At q = (0, 0, 1/4), which stands for 25.0% of the zone: 2 × 13 (2.03), 19 (1.96), 2 × 35 (2.25), 52 (2.19), 2 × 70 (1.50), 2 × 81 (1.82), 106 (1.16), 2 × 121 (1.45), 126 (1.55), 2 × 126 (1.58), 2 × 130 (1.66), 2 × 133 (1.70), 2 × 176 (2.92), 2 × 177 (2.92), 180 (1.05), 189 (1.24), 209 (0.89), 213 (0.94), 332 (3.12), 333 (3.05), 4 × 563 (1.44), 615 (1.32), 616 (1.32), 657 (1.19), 657 (1.20), 2 × 657 (1.11), 2 × 658 (1.12), 2 × 659 (1.12), 2 × 660 (1.12), 688 (1.10), 689 (1.09). At q = (1/2, 0, 1/4), which stands for 75.0% of the zone: 127 (1.41), 128 (1.69), 130 (1.68), 130 (1.93), 131 (1.26), 134 (1.62), 141 (0.25), 142 (1.24), 145 (1.25), 146 (0.48), 150 (1.26), 150 (1.23), 152 (1.31), 153 (1.33), 161 (1.49), 163 (1.38), 178 (3.15), 178 (3.13), 181 (1.47), 181 (1.53), 184 (1.40), 184 (1.41), 196 (1.53), 197 (1.57), 199 (1.29), 201 (1.33), 256 (2.44), 257 (2.43), 2 × 332 (2.86), 2 × 589 (1.32), 621 (1.24), 622 (1.25), 628 (1.21), 628 (1.22), 2 × 641 (1.18), 651 (1.17), 651 (1.18), 666 (1.04), 667 (1.05), 669 (1.07), 670 (1.07), 676 (1.12), 677 (1.13), 2 × 698 (1.06). Here q is in the reciprocal axes of the conventional cell.", "In DFT the crystal is stable at the wavevectors that were calculated, near the volume that zero-point motion gives it, and hasn't been tested elsewhere. The electrons are smeared by 0.25 eV, which can hide an instability that comes from states near the Fermi level. The crystal is stable throughout the zone in the learned potentials PET-OMAD, PET-MAD and PET-OMat, on structures that the potentials relaxed and DFT didn't. Left out are defects, melting and other changes of phase, and any anharmonicity beyond the modes' shift with strain."]}, "run_times": {"this_calculation": ["PBEsol single point, 16 runs (16 atoms): from 3 s (64 k-points) to 15 s (288 k-points) on 4 vCPUs (Intel Xeon), summing to 3.2 min.", "PBEsol single point, 42 runs: from 8 s (32 atoms, 64 k-points) to 5.0 min (64 atoms, 121 k-points) on 16 vCPUs, summing to 45 min.", "PBEsol relaxation (16 atoms, 288 k-points, 7 steps): 11 s on 16 vCPUs (AMD EPYC).", "The learned potential PET-OMAD, relaxation, and quasi-harmonic phonons in supercells (16-atom unit cell): 2.2 min on 4 vCPUs (Intel Xeon).", "The learned potential PET-MAD, relaxation, and quasi-harmonic phonons in supercells (16-atom unit cell): 3.3 min on 4 vCPUs (Intel Xeon).", "The learned potential PET-OMat, relaxation, and quasi-harmonic phonons in supercells (16-atom unit cell): 2.1 min on 4 vCPUs (Intel Xeon).", "Together these used 13 vCPU-hours."]}}